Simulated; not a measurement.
{"formula": "CaMgPt4", "space_group": "F-43m", "property": "relaxed structure and formation energy", "method": {"name": "r²SCAN", "program": "our DFT code", "known_error": "On alloys and other crystals with few anions or none in our tests, it missed measured formation enthalpies by 0.05 eV per atom and volumes by 1.5% on average. Its competing phases and elements may have used any of our builds. Put on one zero, their energies agreed within 0.13 meV per atom in nine of ten, but about one magnetic run in fifty ended in another state."}, "notes": ["A learned potential took the relaxation's first steps, and DFT finished it. No distortion of lower symmetry was looked for, except any that an order of spins or orbitals brings, so the crystal may be unstable against one.", "The values with spin–orbit coupling rest on a further run, with no atom moved. All the others leave it out. In our tests on six compounds, our DFT code and VASP differed by 0.01 eV per atom on average in the coupling's effect on the formation energy.", "The hull is built from a list of measured and predicted phases of these elements, in the same method. Most of those were relaxed by a learned potential and then loosely by DFT, which in a few left the potential's cell as it was.", "In our tests the cohesive energies of 22 transition metals missed by 0.4 eV per atom on average, and a compound carries its elements' errors in proportion.", "The states at the Fermi level are averaged over about 0.1 eV.", "The formation energy is relative to fcc Ca, hcp Mg and fcc Pt.", "Our list of phases has no other structure of this formula, so none was compared."], "caution": "Some of these results are doubtful; see the notes after them.", "structure": {"cell": {"a": 7.548}, "sites": [["Ca", "4a", 0, 0, 0], ["Mg", "4c", 0.25, 0.25, 0.25], ["Pt", "16e", 0.6246, 0.6246, 0.6246]], "relaxed_in": "r²SCAN", "before_relaxation": {"source": "a calculated one from the Alexandria database", "space_group": "F-43m", "cell": {"a": 7.612}, "sites": [["Ca", "4a", 0, 0, 0], ["Mg", "4c", 0.25, 0.25, 0.25], ["Pt", "16e", 0.6247, 0.6247, 0.6247]]}}, "values": {"formation_energy_eV_per_atom": -0.813, "energy_above_hull_meV_per_atom": 59, "cohesive_energy_eV_per_atom": 5.23, "band_gap_eV": 0.0, "states_at_fermi_level_per_eV_per_atom": 1.0, "unenhanced_sommerfeld_coefficient_mJ_per_K2_per_mol_of_atoms": 2.36, "density_g_per_cm3": 13.05, "volume_Å3_per_atom": 17.92, "magnetic_order": "none", "formation_energy_with_spin_orbit_eV_per_atom": -0.8, "band_gap_with_spin_orbit_eV": 0.0, "states_at_fermi_level_with_spin_orbit_per_eV_per_atom": 0.83, "dimensions_of_bonding": 3, "is_polar": false, "nearest_neighbours_Å": {"Pt–Pt": 2.66, "Ca–Pt": 3.13, "Mg–Pt": 3.13}, "neighbours": {"Ca": "12 Pt at 3.13 Å and 4 Mg at 3.27 Å", "Mg": "12 Pt at 3.13 Å and 4 Ca at 3.27 Å", "Pt": "6 Pt (3 at 2.66 and 3 at 2.68 Å), 3 Mg at 3.13 Å and 3 Ca at 3.13 Å [icosahedron]"}, "lowest_mixture_of_other_formulas": [{"formula": "CaPt2", "space_group": "Fd-3m", "share_of_atoms": 0.5, "formation_energy_eV_per_atom": -1.024, "structure_is_from": "the Materials Project"}, {"formula": "MgPt3", "space_group": "Pm-3m", "share_of_atoms": 0.333, "formation_energy_eV_per_atom": -0.625, "structure_is_from": "the Materials Project"}, {"formula": "MgPt", "space_group": "P4/mmm", "share_of_atoms": 0.167, "formation_energy_eV_per_atom": -0.912, "structure_is_by_analogy": true}], "energy_above_that_mixture_meV_per_atom": 59}, "notes_on_the_results": {"notes": ["The relaxed crystal is itself among the listed phases, one built by analogy with a form of CaMgNi₄.", "No lower state came from starting with parallel or opposed spins.", "Spin–orbit coupling's change in the states at the Fermi level is so large that it may come from a sharp peak in the density of states, and is then unreliable."]}, "run_times": {"relaxation_and_ground_state": ["The learned potential PET-MAD, first guess at the structure, which DFT may not use (6 atoms): 9 s on 4 vCPUs (AMD EPYC).", "Our DFT code, r²SCAN single point, 12 runs: from 6 s (6 atoms, 7×7×7 k-mesh, light settings) to 20 s (12 atoms, 256 k-points, spin-polarised, light settings) on 4 vCPUs (AMD EPYC), summing to 2.2 min.", "Our DFT code, r²SCAN single point (12 atoms, 216 k-points, spin-polarised, light settings): 10 s on 16 vCPUs (AMD EPYC).", "Our DFT code, r²SCAN relaxation (6 atoms, 7×7×7 k-mesh, 4 steps): 9 s on 4 vCPUs (AMD EPYC).", "Our DFT code, r²SCAN single point with band energies (6 atoms, 432 k-points, bands at 72 k-points): 14 s on 4 vCPUs (AMD EPYC).", "Our DFT code, r²SCAN single point with density of states (6 atoms, 6×6×6 k-mesh, 12×12×12 k-mesh for the density of states): 12 s on 4 vCPUs (AMD EPYC).", "Our DFT code, r²SCAN+SOC single point with density of states (6 atoms, 6×6×6 k-mesh, 12×12×12 k-mesh for the density of states): 10 s on 16 vCPUs (AMD EPYC).", "Together these used 17 vCPU-minutes."]}}